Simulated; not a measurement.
{"formula": "Ba2PdSi", "space_group": "Amm2", "property": "band gap", "method": {"name": "HSE06, without phonons or spin–orbit coupling", "program": "dft", "known_error": "In our tests HSE06 closed several narrow gaps, of up to 0.3 eV, and an optical one of 0.75 eV. A zero can also be false where the real crystal has a lower symmetry."}, "caution": "The crystal's structure or ground state is in some doubt; see the notes after the results.", "structure": {"cell": {"a": 4.602, "b": 5.122, "c": 10.825}, "sites": [["Ba", "2a", 0, 0, 0], ["Ba", "2b", 0.5, 0, 0.299], ["Pd", "2a", 0, 0, 0.6872], ["Si", "2b", 0.5, 0, 0.6127]], "relaxed_in": "r²SCAN", "starting_structure": "a calculated one from the Open Quantum Materials Database"}, "values": {"band_gap_eV": 0.0}, "ground_state": {"method": "r²SCAN", "program": "dft", "energy_above_hull_meV_per_atom": 48, "band_gap_eV": 0.0, "magnetic_order": "none"}, "notes_on_the_results": {"notes": ["The remaining notes are on the crystal's structure and ground state.", "Another structure of this formula, one from Alexandria in space group R3m, lies 23 meV per atom below the crystal."]}, "run_times": {"this_property": ["HSE06 single point with band energies (4 atoms, 162 k-points, bands at 15 k-points): 27 s on 16 vCPUs (Intel Xeon)."]}}